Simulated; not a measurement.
{"material": "amorphous Si₇₄Mg₁₈Ti₈ oxide", "family": "silicate glasses and oxynitrides", "design": {"base": "Si", "second": "Ti", "second_percent": 8, "third": "Mg", "third_percent": 18, "fourth": null, "fourth_percent": 0, "nitrogen": 0}, "nominal_atomic_percent": {"Mg": 6.38, "O": 64.54, "Si": 26.24, "Ti": 2.84}, "method": "One cell of this glass, which learned potentials quenched from the melt and DFT then relaxed. One cell's values scatter about the glass's. Springs kept the hot anions from pairing. So fast a quench leaves more disorder than a real glass has, and the composition may really crystallise or unmix. VASP then calculated the cells in r²SCAN+rVV10 at one k-point, without spin. A cell counts as relaxed if no force is over 0.15 eV/Å. A learned potential proposes how the ions follow a strain or a field, and directions in which it slides are pinned. That can leave one cell's modulus a fifth too high. The moduli are Voigt's averages, an upper bound. Neighbours are counted within 1.32 times the cation's usual distance to its three nearest anions, and their means are over the cations. The mean bond length averages each kind of bond's median. The formation energy is from the elements' crystals and molecules, whose runs had their own cutoff and k-meshes, with no correction. The electrons' responses are plain r²SCAN's. The spectrum is of independent electrons on a finer mesh, with the empty bands raised by HSE06's shift. Tauc's line is fitted where α is 30,000 to 100,000 per cm, and no gap is given where it ends well below the cells' lowest transitions. The index is at 633 nm, from ε∞ in a finite field, with that spectrum's dispersion.", "check_against_measurements": {"summary": "Against measurements on dense films and bulk glasses of oxides and oxynitrides, this method's mean error, and its root-mean-square error in a change, were: density 1% low and 5% (45 cases); Young's modulus 18% low and 21% (29 cases); index 1% high and 3% (34 cases); dielectric constant κ 3% low and 37% (76 cases); Tauc gap 13% low and 23% (31 cases, and 1 with no value). Over amorphous materials of all sorts, they were 1% high and 2% for 50 bond lengths, and 1% high and 13% for 53 coordination numbers. No formation energy or thermal conductivity was compared.", "properties": {"density": {"bar": "met", "least_change_taken_as_resolved": "12%"}, "Young's modulus": {"bar": "missed, with an error in a change of 21% (23% among films), against a bar of 11% and 64% for predicting no change", "least_change_taken_as_resolved": "26%"}, "refractive index": {"bar": "missed, with an error in a change of 4.1% among films, against a bar of 3.5% and 19% for predicting no change", "least_change_taken_as_resolved": "7%"}, "dielectric constant κ": {"bar": "missed, with an error in a change of 37% (45% among films), against a bar of 15% and 90% for predicting no change", "least_change_taken_as_resolved": "57%"}, "Tauc gap": {"bar": "missed, with an error in a change of 23%, against a bar of 9% and 39% for predicting no change", "least_change_taken_as_resolved": "26%"}, "mean bond length": {"bar": "missed, with an error in a change of 2.7% among films, against a bar of 2% and 22% for predicting no change", "least_change_taken_as_resolved": "4%"}, "mean coordination number": {"bar": "missed, with an error in a change of 13% (15% among films), against a bar of 10% and 69% for predicting no change", "least_change_taken_as_resolved": "17%"}}}, "atoms_in_the_cell": {"Mg": 6, "O": 64, "Si": 26, "Ti": 3}, "density_g_per_cm3": 2.347, "youngs_modulus_gpa": 72.212, "mean_coordination": 4.2, "mean_bond_length_angstrom": 1.729, "formation_energy_ev_per_atom": -3.003, "static_dielectric_constant": 4.827, "refractive_index": 1.53, "tauc_gap_ev": 5.081, "bulk_modulus_gpa": 42.999, "shear_modulus_gpa": 29.593, "electronic_dielectric_constant": 2.303, "hse06_gap_between_levels_at_gamma_ev": 5.284, "failures": [], "structure_from_the_learned_potential": {"cubic_cell_side_angstrom": 11.294, "positions_angstrom": {"Mg": [[2.77, 2.863, 3.22], [4.417, 4.263, 8.841], [3.208, 4.26, 0.304], [3.195, 1.616, 0.682], [4.857, 10.381, 10.002], [7.51, 6.026, 7.386]], "O": [[7.916, 1.462, 7.632], [6.417, 7.771, 6.967], [11.25, 7.193, 6.158], [7.391, 6.837, 10.842], [5.31, 7.727, 0.903], [2.21, 7.766, 4.902], [10.711, 2.523, 4.032], [3.362, 3.285, 7.529], [8.52, 10.962, 9.514], [2.33, 7.639, 0.276], [6.109, 3.047, 8.827], [7.258, 10.227, 7.336], [1.955, 7.519, 9.034], [10.697, 4.875, 8.464], [4.058, 2.938, 10.413], [3.323, 9.873, 9.039], [2.824, 5.194, 5.793], [8.143, 8.748, 5.329], [6.428, 3.042, 6.1], [2.164, 10.831, 4.53], [9.379, 5.467, 6.134], [2.112, 9.491, 2.169], [8.859, 0.874, 2.999], [2.625, 0.937, 2.415], [8.464, 10.818, 0.821], [3.852, 7.829, 7.362], [9.205, 8.671, 10.617], [0.05, 9.448, 5.068], [6.253, 3.04, 3.396], [11.266, 4.556, 1.813], [3.513, 7.215, 2.6], [4.058, 3.058, 4.86], [1.106, 5.524, 10.48], [10.739, 3.596, 10.737], [11.274, 0.082, 3.269], [2.277, 4.883, 3.15], [8.24, 4.049, 7.722], [6.056, 0.43, 9.173], [6.694, 9.45, 10.782], [5.322, 7.896, 9.479], [8.625, 7.022, 8.52], [4.121, 3.21, 1.81], [10.552, 3.103, 6.6], [7.068, 7.607, 3.113], [1.605, 9.137, 7.096], [4.315, 10.347, 3.188], [9.891, 6.128, 10.675], [4.976, 6.271, 4.307], [10.712, 1.966, 1.466], [5.732, 9.697, 5.244], [9.005, 9.428, 2.943], [0.153, 0.754, 5.81], [5.578, 5.692, 7.979], [9.496, 7.062, 4.013], [0.935, 7.015, 2.387], [5.536, 0.921, 4.761], [1.746, 2.986, 0.726], [3.585, 5.643, 10.258], [5.869, 5.145, 1.859], [1.656, 2.877, 5.334], [6.413, 2.751, 0.658], [4.64, 0.564, 11.259], [6.768, 10.718, 2.953], [0.021, 5.341, 4.301]], "Si": [[6.166, 7.864, 10.878], [5.621, 2.529, 4.793], [8.388, 8.211, 3.812], [8.275, 10.775, 2.42], [2.303, 6.624, 10.304], [2.983, 3.617, 6.062], [10.365, 6.328, 5.14], [0.774, 5.463, 2.867], [7.432, 0.122, 8.401], [6.879, 9.147, 6.228], [0.17, 3.255, 0.846], [2.228, 7.896, 1.858], [5.723, 3.518, 1.915], [8.272, 9.971, 10.763], [7.093, 2.854, 7.586], [9.793, 4.342, 7.267], [5.201, 7.246, 7.98], [0.122, 2.342, 5.487], [0.561, 10.917, 4.714], [2.767, 10.741, 3.015], [2.713, 8.702, 8.197], [10.381, 1.383, 2.918], [10.912, 5.061, 10.063], [8.81, 7.164, 10.073], [1.02, 8.369, 5.816], [5.591, 10.767, 4.044]], "Ti": [[3.197, 6.299, 4.394], [5.511, 6.793, 2.549], [5.549, 1.95, 10.469]]}}, "structure_relaxed_by_dft": {"cubic_cell_side_angstrom": 11.308, "positions_angstrom": {"Mg": [[2.768, 2.873, 3.214], [4.427, 4.252, 8.846], [3.231, 4.27, 0.315], [3.194, 1.622, 0.678], [4.868, 10.421, 10.024], [7.512, 6.02, 7.381]], "O": [[7.913, 1.455, 7.623], [6.424, 7.77, 6.97], [11.263, 7.206, 6.178], [7.398, 6.846, 10.887], [5.299, 7.762, 0.903], [2.201, 7.779, 4.906], [10.713, 2.523, 4.047], [3.377, 3.283, 7.528], [8.527, 10.972, 9.516], [2.338, 7.631, 0.285], [6.125, 3.055, 8.842], [7.238, 10.229, 7.355], [1.982, 7.532, 9.048], [10.699, 4.882, 8.482], [4.066, 2.943, 10.429], [3.354, 9.881, 9.054], [2.833, 5.198, 5.791], [8.149, 8.769, 5.333], [6.422, 3.046, 6.109], [2.167, 10.843, 4.531], [9.395, 5.476, 6.147], [2.119, 9.503, 2.168], [8.869, 0.871, 2.99], [2.632, 0.943, 2.416], [8.447, 10.816, 0.814], [3.861, 7.839, 7.36], [9.208, 8.673, 10.623], [0.052, 9.463, 5.079], [6.266, 3.064, 3.405], [11.286, 4.567, 1.828], [3.522, 7.224, 2.607], [4.061, 3.057, 4.856], [1.1, 5.544, 10.479], [10.757, 3.606, 10.761], [11.288, 0.088, 3.279], [2.289, 4.892, 3.158], [8.246, 4.045, 7.711], [6.065, 0.442, 9.191], [6.692, 9.45, 10.755], [5.324, 7.848, 9.486], [8.607, 7.004, 8.543], [4.132, 3.221, 1.821], [10.575, 3.112, 6.612], [7.078, 7.623, 3.12], [1.616, 9.15, 7.11], [4.32, 10.364, 3.187], [9.896, 6.13, 10.698], [4.987, 6.3, 4.311], [10.739, 1.976, 1.478], [5.732, 9.703, 5.25], [9.022, 9.44, 2.943], [0.164, 0.757, 5.821], [5.572, 5.675, 7.953], [9.508, 7.071, 4.028], [0.942, 7.026, 2.403], [5.551, 0.921, 4.755], [1.76, 3.009, 0.747], [3.591, 5.639, 10.268], [5.865, 5.171, 1.858], [1.659, 2.886, 5.334], [6.423, 2.776, 0.659], [4.661, 0.583, 11.288], [6.778, 10.717, 2.96], [0.032, 5.355, 4.32]], "Si": [[6.16, 7.863, 10.887], [5.624, 2.531, 4.792], [8.405, 8.224, 3.817], [8.281, 10.782, 2.417], [2.311, 6.631, 10.317], [2.991, 3.615, 6.059], [10.382, 6.339, 5.154], [0.783, 5.473, 2.884], [7.434, 0.117, 8.408], [6.879, 9.152, 6.234], [0.177, 3.269, 0.859], [2.233, 7.905, 1.866], [5.733, 3.539, 1.923], [8.274, 9.975, 10.763], [7.096, 2.854, 7.589], [9.805, 4.346, 7.276], [5.205, 7.235, 7.974], [0.127, 2.346, 5.496], [0.565, 10.933, 4.722], [2.77, 10.756, 3.015], [2.73, 8.716, 8.207], [10.391, 1.388, 2.925], [10.92, 5.069, 10.08], [8.808, 7.161, 10.094], [1.019, 8.384, 5.832], [5.597, 10.775, 4.046]], "Ti": [[3.205, 6.317, 4.406], [5.518, 6.82, 2.548], [5.563, 1.966, 10.493]]}}, "run_times": ["melt and quench on the learned potential PET-MAD-S 1.6 (with VASP's single points, to correct its pressure), 6 runs (99 to 101 atoms): 6,391 to 7,716 s each on 4 vCPUs (AMD EPYC).", "r²SCAN+rVV10 relaxation in VASP, 6 runs (99 to 101 atoms): 350 to 1,284 s each on 16 vCPUs (AMD EPYC, Intel Xeon).", "r²SCAN response to a field in VASP, 4 runs (99 to 101 atoms): 1,536 to 3,238 s each on 16 vCPUs (AMD EPYC).", "r²SCAN+rVV10 force constants in VASP, 4 runs (99 to 101 atoms): 795 to 935 s each on 16 vCPUs (AMD EPYC, Intel Xeon).", "r²SCAN+rVV10 elastic constants in VASP, 6 runs (99 to 101 atoms): 700 to 1,388 s each on 16 vCPUs (AMD EPYC, Intel Xeon).", "HSE06 levels in VASP, 4 runs (99 to 101 atoms): 151 to 255 s each on 16 vCPUs (AMD EPYC, Intel Xeon).", "r²SCAN optical spectrum in VASP, 4 runs (99 to 101 atoms): 495 to 889 s each on 16 vCPUs (AMD EPYC).", "r²SCAN response to a field in VASP (again, by damped steps, as the Born charges had missed their sum rule), 2 runs (101 atoms): 1,793 to 2,005 s each on 16 vCPUs (AMD EPYC)."]}